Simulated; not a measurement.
{"formula": "NiPt", "space_group": "R-3m", "property": "Bader charges", "method": {"name": "r²SCAN, with Bader's analysis of the density", "program": "our DFT code", "known_error": "In our tests on over 100 crystals, our DFT code's and VASP's mean charges of an element differed by 0.01 e in the median, and by about 0.3 e at most, in perchlorates, where our DFT code's match a calculation with all the electrons."}, "notes": ["A Bader charge is not an oxidation state: in a salt it's usually smaller, and in an alloy it also counts how the atoms share the space.", "Our own script averages the atoms' charges, and gives any maximum of the density on a bond between two like atoms of a non-metal or metalloid to those atoms.", "Electrons between the atoms, as in an electride, count as an atom's unless the density has a maximum there.", "The values leave out spin–orbit coupling.", "The remaining notes are on the crystal's structure and ground state.", "r²SCAN can give a metal moments that are too large, or that the real one lacks, and can choose the wrong order."], "caution": "The crystal's structure or ground state is in some doubt; see the notes after the results.", "values": {"mean_charges_e": {"Ni": 0.38, "Pt": -0.38}, "mean_basin_volumes_Å3": {"Ni": 10.7, "Pt": 16.1}}, "structure": {"cell": {"a": 2.702, "c": 12.707}, "sites": [["Ni", "3a", 0, 0, 0], ["Pt", "3b", 0, 0, 0.5]], "relaxed_in": "r²SCAN", "starting_structure": "a calculated one from the Materials Project"}, "ground_state": {"method": "r²SCAN", "program": "our DFT code", "energy_above_hull_meV_per_atom": 20, "magnetic_order": "ferromagnetic"}, "notes_on_the_results": {"notes": ["The remaining notes are on the crystal's structure and ground state.", "The crystal lies 20 meV per atom above another structure of this formula, one from the Materials Project in space group P4/mmm."]}, "run_times": {"this_property": ["Our DFT code, r²SCAN single point with Bader charges (2 atoms, 8,788 k-points, spin-polarised): 52 s on 4 vCPUs (AMD EPYC)."]}}